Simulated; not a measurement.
{"formula": "Hf3Ru4P4", "space_group": "Immm", "property": "electric field gradients and quadrupole couplings", "method": {"name": "r²SCAN", "program": "dft", "known_error": "In our tests on 74 crystals, 83 quadrupole couplings of various elements lay typically 10% from the measured ones, and within 25% four times in five, though small ones can be far off."}, "notes": ["The gradients are for atoms at rest. Vzz is the tensor's principal value of largest size. A coupling is the size of eQVzz/h, for the isotope's tabulated quadrupole moment Q (Stone, IAEA, INDC(NDS)-0833, 2021). A site's number counts its element's sites in the structure's order.", "Spin–orbit coupling is left out, which can move the gradients at and beside Hf. In our tests it moved some heavy elements' by next to nothing, and Bi's in Bi₂Se₃ by over half."], "caution": "Some of these results are doubtful; see the notes after them.", "structure": {"cell": {"a": 3.785, "b": 6.847, "c": 12.557}, "sites": [["Hf", "2a", 0, 0, 0], ["Hf", "4j", 0.5, 0, 0.3814], ["Ru", "8l", 0, 0.2982, 0.3268], ["P", "4h", 0, 0.2042, 0.5], ["P", "4i", 0, 0, 0.2206]], "relaxed_in": "r²SCAN", "starting_structure": "a calculated one from the Alexandria database"}, "values": {"sites": {"Hf1": {"Vzz_1e21_V_per_m2": -14.1, "asymmetry": 0.59, "Vzz_axis": "along c (towards a neighbouring P)", "isotope": "177Hf", "quadrupole_coupling_size_MHz": 1147, "highest_NQR_line_MHz": 237}, "Hf2": {"Vzz_1e21_V_per_m2": -8.29, "asymmetry": 0.4, "Vzz_axis": "along c (towards a neighbouring Hf)", "isotope": "177Hf", "quadrupole_coupling_size_MHz": 675, "highest_NQR_line_MHz": 142}, "Ru": {"Vzz_1e21_V_per_m2": 0.87, "asymmetry": 0.66, "isotope": "101Ru", "quadrupole_coupling_size_MHz": 9.64, "highest_NQR_line_MHz": 2.7}, "P1": {"Vzz_1e21_V_per_m2": -4.25, "asymmetry": 0.73}, "P2": {"Vzz_1e21_V_per_m2": -1.35, "asymmetry": 0.42}}}, "ground_state": {"method": "r²SCAN", "program": "dft", "energy_above_hull_meV_per_atom": 66, "magnetic_order": "none"}, "notes_on_the_results": {"notes": ["At Ru, P1 and P2, a coarser mesh of k-points may change the gradient by up to a quarter, or by 0.04 × 10²¹ V/m² where it is small."]}, "run_times": {"this_property": ["r²SCAN single point with electric field gradients (11 atoms, 1,280 k-points): 41 s on 16 vCPUs (Intel Xeon).", "r²SCAN single point with electric field gradients (11 atoms, 540 k-points): 45 s on 4 vCPUs (Intel Xeon).", "Together these used 14 vCPU-minutes."]}}